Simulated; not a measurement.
{"formula": "RhPd4Pt4", "space_group": "I4/mmm", "property": "electric field gradients and quadrupole couplings", "method": {"name": "r²SCAN", "program": "our DFT code", "known_error": "These runs use our DFT code's usual PAW data, as the ground state did."}, "notes": ["The gradients are for atoms at rest. Vzz is the tensor's principal value of largest size. A coupling is the size of eQVzz/h, for the isotope's tabulated quadrupole moment Q (Stone, IAEA, INDC(NDS)-0833, 2021).", "Spin–orbit coupling is left out, which can move the gradients at and beside Pt. In our tests it moved some heavy elements' by next to nothing, and Bi's in Bi₂Se₃ by over half.", "We haven't compared a gradient at Pt with measurement, so the known error doesn't cover it.", "The gradients are those of the magnetic state, whose order, uneven filling of the orbitals or slight distortion can give a site a gradient or an asymmetry that the structure's symmetry forbids. Where it makes a site's atoms differ, the largest is given. An NQR line leaves out the hyperfine field of that order, which would split it.", "The remaining notes are on the crystal's structure and ground state.", "The magnetic orders were compared without spin–orbit coupling, which is strong on Rh, and can change which is lowest.", "r²SCAN can give a metal moments that are too large, or that the real one lacks, and can choose the wrong order."], "caution": "Some of these results are doubtful; see the notes after them.", "structure": {"cell": {"a": 8.317, "c": 3.908}, "sites": [["Rh", "2a", 0, 0, 0], ["Pd", "8i", 0.3313, 0, 0], ["Pt", "8h", 0.3348, 0.3348, 0]], "relaxed_in": "r²SCAN", "starting_structure": "a calculated one from the Alexandria database"}, "values": {"sites": {"Rh": {"Vzz_1e21_V_per_m2": -0.88, "asymmetry": 0.0}, "Pd": {"Vzz_1e21_V_per_m2": -0.23, "asymmetry": 0.84, "isotope": "105Pd", "quadrupole_coupling_size_MHz": 3.68, "highest_NQR_line_MHz": 0.999}, "Pt": {"Vzz_1e21_V_per_m2": 1.35, "asymmetry": 0.7, "Vzz_axis": "along c"}}}, "ground_state": {"method": "r²SCAN", "program": "our DFT code", "energy_above_hull_meV_per_atom": 23, "magnetic_order": "ferromagnetic"}, "notes_on_the_results": {"notes": ["By Löwdin's projections in our DFT code, Pt's d orbitals hold 8.94 electrons, and dxy + dx²−y² − (dxz + dyz)/2 − dz² is 0.00, with z along the axis of Vzz. These counts move charge from anions to cations, so they compare only between sites with like neighbours, and to about 0.03 electron. A positive imbalance makes Vzz more positive, but uneven p orbitals, which aren't counted, often outweigh it.", "The gradient at Pd and Pt is what is left of large parts that cancel. In our repeats of gradients over 0.3 × 10²¹ V/m² that passed our other checks, our DFT code's and VASP's sizes differed by over a quarter at 3 of 36 sites of Pd.", "At Rh and Pd, a coarser mesh of k-points may change the gradient by up to a quarter, or by 0.04 × 10²¹ V/m² where it is small.", "Where the asymmetry is near 1, Vzz's sign and axis say little."]}, "run_times": {"this_property": ["Our DFT code, r²SCAN single point with electric field gradients (9 atoms, 3,000 k-points, spin-polarised): 45 s on 16 vCPUs (Intel Xeon).", "Our DFT code, r²SCAN single point with electric field gradients on a coarser k-mesh as a check (9 atoms, 1,440 k-points, spin-polarised): 1.8 min on 4 vCPUs (Intel Xeon).", "Our DFT code, r²SCAN single point (9 atoms, 648 k-points, spin-polarised): 99 s on 4 vCPUs (AMD EPYC).", "Together these used 26 vCPU-minutes."]}}